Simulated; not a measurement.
{"formula": "RbPbTmBr6", "space_group": "P312", "property": "effective masses", "method": {"name": "r²SCAN+rVV10 without spin–orbit coupling or phonons, as the bare bands' conductivity masses, averaged over each edge's carriers at 300 K", "program": "Our DFT code and BoltzTraP2 26.3.1"}, "notes": ["A carrier's mass is the harmonic mean over directions.", "The distance to the next band is the least at one k-point, among the states within 0.1 eV of the edge.", "Spin–orbit coupling on its heavy atoms can change the masses markedly.", "Real 4f levels, which are left out, can lie within the gap, and then take the place of a band edge.", "Coordinates of k are in the reciprocal axes of the conventional cell.", "The remaining notes are on the crystal's structure and ground state.", "Tm is calculated as trivalent, with its 4f electrons held in the core, so their moment and levels are left out. Its PAW file is pslibrary's, regenerated with an added f projector that was set by agreement with VASP.", "Tm's empty 4f level may really lie below the conduction band, and narrow the gap.", "The gap in r²SCAN+rVV10 is usually too narrow, unless a real 4f level lies inside it.", "With spin–orbit coupling a gap in r²SCAN+rVV10 is usually too narrow, so it needn't be nearer the real one than the gap without.", "The ground state's values with spin–orbit coupling are our DFT code's without it, plus the changes that VASP finds in r²SCAN, since our DFT code can't add it with our PAW files that hold 4f electrons in the core."], "caution": "Some of these results are doubtful; see the notes after them.", "values": {"electron_mass_mₑ": 2.0, "electron_masses_by_direction_mₑ": {"in the ab plane": 1.8, "along c": 2.7}, "electron_density_of_states_mass_mₑ": 2.3, "effective_density_of_conduction_states_at_300_K_per_cm3": 8.9e+19, "conduction_bottom_at": "A", "distance_to_the_next_conduction_band_eV": 0.09, "hole_mass_mₑ": 6.5, "hole_masses_by_direction_mₑ": {"in the ab plane": 6.3, "along c": 6.7}, "hole_density_of_states_mass_mₑ": 6.8, "effective_density_of_valence_states_at_300_K_per_cm3": 4.4e+20, "valence_top_at": "near k = (0.33, 0.33, 0.28)", "distance_to_the_next_valence_band_eV": 0.44}, "structure": {"cell": {"a": 7.545, "c": 6.961}, "sites": [["Rb", "1a", 0, 0, 0], ["Pb", "1d", "1/3", "2/3", 0.5], ["Tm", "1f", "2/3", "1/3", 0.5], ["Br", "6l", 0.3851, 0.0262, 0.7334]], "relaxed_in": "r²SCAN+rVV10", "starting_structure": "a calculated one from the Alexandria database"}, "ground_state": {"method": "r²SCAN+rVV10", "program": "our DFT code", "energy_above_hull_meV_per_atom": 28, "magnetic_order_without_4f_moments": "none"}, "notes_on_the_results": {"notes": ["The remaining notes are on the crystal's structure and ground state.", "The ground state's band edges weren't searched for again with spin–orbit coupling, so its gap with that may be too wide."], "on_the_method": {"known_error": "We have no test on bands as narrow as its holes', whose masses depend strongly on the functional, and whose real carriers often hop as small polarons."}}, "run_times": {"this_property": ["Our DFT code, r²SCAN+rVV10 single point with band energies, 2 runs (9 atoms, 36 k-points): 12 s (bands at 1 k-point) and 19 s (bands at 24 k-points) on 4 vCPUs (Intel Xeon).", "Our DFT code, r²SCAN+rVV10 single point with band energies, 4 runs (9 atoms, 36 k-points): from 14 s (bands at 117 k-points) to 42 s (bands at 320 k-points) on 16 vCPUs, summing to 90 s.", "BoltzTraP2, band interpolation and Boltzmann transport (9 atoms, 5 bands, 254 irreducible k-points): 7 s on 4 vCPUs (AMD EPYC).", "Together these used 27 vCPU-minutes."]}}